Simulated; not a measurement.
{"formula": "YbAgBi", "space_group": "P6_3mc", "property": "relaxed structure and formation energy", "method": {"name": "r²SCAN+rVV10", "program": "dft", "known_error": "On compounds with a large volume per atom in our tests, it missed measured formation enthalpies by 0.06 eV per atom and volumes by 1.7% on average."}, "notes": ["A learned potential took the relaxation's first steps, and DFT finished it. No distortion of lower symmetry was looked for, except any that an order of spins or orbitals brings, so the crystal may be unstable against one.", "The hull is built from a list of measured and predicted phases of these elements, in the same method. Most of those were relaxed by a learned potential and then loosely by DFT, which in a few left the potential's cell as it was.", "In our tests the cohesive energies of 22 transition metals missed by 0.4 eV per atom on average, and a compound carries its elements' errors in proportion.", "Without spin–orbit coupling, which lowers free atoms of Tl, Pb, Bi and Po, the cohesive energy is too high.", "The states at the Fermi level are averaged over about 0.1 eV.", "The formation energy is relative to fcc Yb, fcc Ag and rhombohedral Bi.", "r²SCAN binds trivalent Yb too weakly, by about 0.6 eV for each Yb atom beyond its usual error, and divalent YbCl₂ by 0.4, in our tests against measurement."], "caution": "Some of these results are doubtful; see the notes after them.", "structure": {"cell": {"a": 4.817, "c": 7.593}, "sites": [["Yb", "2a", 0, 0, 0], ["Ag", "2b", "1/3", "2/3", 0.1827], ["Bi", "2b", "1/3", "2/3", 0.7793]], "relaxed_in": "r²SCAN+rVV10", "before_relaxation": {"source": "a calculated one from the Materials Project", "space_group": "P6_3mc", "cell": {"a": 4.878, "c": 7.821}, "sites": [["Yb", "2a", 0, 0, 0], ["Ag", "2b", "1/3", "2/3", 0.1803], ["Bi", "2b", "1/3", "2/3", 0.7832]]}}, "values": {"formation_energy_eV_per_atom": -0.612, "energy_above_hull_meV_per_atom": 16, "cohesive_energy_eV_per_atom": 3.26, "band_gap_eV": 0.0, "states_at_fermi_level_per_eV_per_atom": 0.18, "unenhanced_sommerfeld_coefficient_mJ_per_K2_per_mol_of_atoms": 0.42, "density_g_per_cm3": 10.66, "volume_Å3_per_atom": 25.43, "magnetic_order": "none", "formation_energy_with_spin_orbit_eV_per_atom": -0.568, "band_gap_with_spin_orbit_eV": 0.0, "states_at_fermi_level_with_spin_orbit_per_eV_per_atom": null, "dimensions_of_bonding": 3, "is_polar": true, "nearest_neighbours_Å": {"Ag–Bi": 2.88, "Yb–Ag": 3.11}, "neighbours": {"Yb": "6 Ag (3 at 3.11 and 3 at 3.68 Å), 6 Bi (3 at 3.25 and 3 at 3.50 Å) and 2 Yb at 3.80 Å", "Ag": "4 Bi (3 at 2.88 and 1 at 3.06 Å) and 6 Yb (3 at 3.11 and 3 at 3.68 Å)", "Bi": "4 Ag (3 at 2.88 and 1 at 3.06 Å) and 6 Yb (3 at 3.25 and 3 at 3.50 Å)"}, "lowest_mixture_of_other_formulas": [{"formula": "Yb4Bi3", "space_group": "I-43d", "share_of_atoms": 0.467, "formation_energy_eV_per_atom": -1.065, "structure_is_from": "the Materials Project"}, {"formula": "Ag", "share_of_atoms": 0.333}, {"formula": "YbBi2", "space_group": "Cmcm", "share_of_atoms": 0.2, "formation_energy_eV_per_atom": -0.653, "structure_is_from": "the Materials Project"}], "energy_above_that_mixture_meV_per_atom": 16}, "notes_on_the_results": {"notes": ["The values with spin–orbit coupling rest on a further run, with no atom moved. All the others leave it out. In our tests on four compounds of Pb, formation energies lay 0.12 eV per atom below measured enthalpies on average without the coupling, and 0.03 below with it. The states vary steeply with energy near the Fermi level, so their average can be far from the density at that level itself.", "Learned potentials relaxed some other structures of this formula and put them higher, and DFT didn't calculate them, so one may still be lower. The nearest are in space groups Pnma and P6_3/mmc, and are estimated to lie about 15 and 45 meV per atom higher.", "The relaxed crystal is itself among the listed phases, one from the Materials Project, and the Materials Project or the COD lists a sample in its space group.", "No lower state came from starting with parallel spins.", "It has no gap, as the valence and conduction bands overlap, by at least 0.54 eV. r²SCAN puts ytterbium's filled 4f states too high, which often closes a gap. In that functional the crystal's electrons nearly fill whole bands, so the real one may well be a semiconductor.", "With spin–orbit coupling it has no gap, as the valence and conduction bands overlap by at least 0.47 eV. Without it there is none, as they overlap by at least 0.54 eV. The two overlaps come from different k-points, so a change in them needn't all be the coupling's."]}, "run_times": {"relaxation_and_ground_state": ["r²SCAN+rVV10 single point, 5 runs (6 atoms): from 17 s (320 k-points, light settings) to 63 s (320 k-points, spin-polarised, light settings) on 4 vCPUs (AMD EPYC), summing to 3.1 min.", "r²SCAN+rVV10 relaxation (6 atoms, 320 k-points, 7 steps): 2.0 min on 4 vCPUs (AMD EPYC).", "r²SCAN+rVV10 single point with band energies, 2 runs (6 atoms, 384 k-points): 20 s (bands at 18 k-points) and 42 s (bands at 138 k-points) on 4 vCPUs (AMD EPYC).", "r²SCAN+rVV10 single point with band energies (6 atoms, 384 k-points, bands at 396 k-points): 36 s on 16 vCPUs (AMD EPYC).", "r²SCAN+rVV10 single point with density of states (6 atoms, 144 k-points, 1,152-point k-mesh for the density of states): 20 s on 4 vCPUs (AMD EPYC).", "r²SCAN+rVV10+SOC single point with density of states (6 atoms, 144 k-points, 1,152-point k-mesh for the density of states): 56 s on 16 vCPUs (AMD EPYC).", "r²SCAN+rVV10+SOC single point with band energies (6 atoms, 144 k-points, bands at 10 k-points): 77 s on 4 vCPUs (AMD EPYC).", "Together these used 55 vCPU-minutes."]}}